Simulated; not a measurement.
{"formula": "PbVF5", "space_group": "I4/m", "property": "magnetic ground state among collinear orders", "method": {"name": "r²SCAN+U (U = 1 eV on V)", "program": "dft", "known_error": "On oxides and halides with a U in our tests, it told rightly whether a magnet has a net moment or is an antiferromagnet in 158 of 184, missed measured ordered moments by 0.3 μB on average, and gave an order to 10 of 11 that really have none. Its competing phases and elements may have used any of our builds. Put on one zero, their energies agreed within 0.13 meV per atom in nine of ten, but about one magnetic run in fifty ended in another state."}, "notes": ["The moments are spins alone, and a site's is that within a sphere whose radius is about 0.4 of its atom's shortest bond.", "A label such as V1 counts that element's sites, in the structure's order.", "The values with spin–orbit coupling rest on a further run, with no atom moved and the spins started along c. All the others leave it out.", "In our tests on five chlorides and bromides, the gap in r²SCAN with a U was up to 1.5 eV too narrow. We have tested no fluoride, whose gap may be several eV too narrow."], "caution": "Some of these results are doubtful; see the notes after them.", "structure": {"cell": {"a": 14.566, "c": 7.528}, "sites": [["Pb", "8h", 0.0495, 0.2228, 0], ["Pb", "8h", 0.2616, 0.4179, 0], ["V", "4c", 0, 0.5, 0], ["V", "4e", 0, 0, 0.2515], ["V", "8h", 0.1847, 0.6643, 0], ["F", "2a", 0, 0, 0], ["F", "2b", 0, 0, 0.5], ["F", "4d", 0, 0.5, 0.25], ["F", "8h", 0.0611, 0.3828, 0], ["F", "8h", 0.1288, 0.5401, 0], ["F", "8h", 0.2186, 0.2581, 0], ["F", "16i", 0.0411, 0.8752, 0.2459], ["F", "16i", 0.0961, 0.7059, 0.1751], ["F", "16i", 0.1164, 0.2349, 0.3234]], "relaxed_in": "r²SCAN+U (U = 1 eV on V)", "starting_structure": "a calculated one from the Materials Cloud three-dimensional crystals database, as copied in the data set Massive Atomic Diversity"}, "values": {"magnetic_order": "ferrimagnetic", "kind_of_order_is_decided_in_this_method": false, "net_moment_μB_per_formula_unit": 0.5, "magnetisation_T": 0.058, "site_moments_μB": {"V1": -1.5, "V2": [1.48, -1.48], "V3": 1.52}, "with_spin_orbit": {"sizes_of_spin_moments_μB": {"V": 1.5}, "net_spin_moment_μB_per_formula_unit": 0.5}, "without_it_on_the_same_k_points": {"sizes_of_spin_moments_μB": {"V": 1.51}, "net_spin_moment_μB_per_formula_unit": 0.5}, "list_of_orders": [{"order": "the ground state's order (spins opposed in all of the V1–V3 pairs at 3.60 Å, all of the V2–V2 pairs at 3.75 Å, none of the V1–V1 pairs at 3.77 Å, all of the V2–V2 pairs at 3.79 Å and none of the V3–V3 pairs at 4.90 Å)", "energy_meV_per_magnetic_atom": -9.2}, {"order": "spins opposed in all of the V1–V3 pairs at 3.60 Å, all of the V2–V2 pairs at 3.75 Å, none of the V1–V1 pairs at 3.77 Å, all of the V2–V2 pairs at 3.79 Å and all of the V3–V3 pairs at 4.90 Å", "energy_meV_per_magnetic_atom": -9.2}, {"order": "spins opposed in 3/4 of the V1–V3 pairs at 3.60 Å, all of the V2–V2 pairs at 3.75 Å, none of the V1–V1 pairs at 3.77 Å, all of the V2–V2 pairs at 3.79 Å and half of the V3–V3 pairs at 4.90 Å", "energy_meV_per_magnetic_atom": -8.9}, {"order": "spins opposed in all of the V1–V3 pairs at 3.60 Å, all of the V2–V2 pairs at 3.75 Å, all of the V1–V1 pairs at 3.77 Å, all of the V2–V2 pairs at 3.79 Å and none of the V3–V3 pairs at 4.90 Å", "energy_meV_per_magnetic_atom": -4.7}, {"order": "parallel spins", "energy_meV_per_magnetic_atom": 0}]}, "ground_state": {"method": "r²SCAN+U", "program": "dft", "energy_above_hull_meV_per_atom": 17}, "notes_on_the_results": {"notes": ["By their coarse meshes of k-points, the list's energies can be several meV off.", "The magnetic order is undecided, since the lowest states are too close to rank with confidence. One of them has opposed spins and no net moment, and the values are for another. Spins are opposed in all of the V1–V3 pairs at 3.60 Å and in all of the V2–V2 pairs at 3.74 Å. The pairs that F bridges at over 140° are V–F–V at 3.74 Å (180°) and 3.79 Å (180°), all opposed; and V–F–V at 3.76 Å (180°), all parallel.", "This is the lowest state found from 39 collinear starts. The list's distances and energies, per V, are from rougher runs with fewer k-points, on the structure relaxed from parallel spins. With the two compared states relaxed and with the full k-points, this state lies 9.3 meV per V below parallel spins. The list leaves out further states, from −8.7 up.", "The electrons with a U may settle in several states, and this is the lowest that a search found in this cell. A run that starts from free atoms' orbitals, with high parallel spins, ends instead in another insulating state. That lies 11 meV per atom above the lowest state that a search of the orbitals finds, with both on a starting guess that a learned potential had relaxed and DFT hadn't."]}}